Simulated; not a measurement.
{"formula": "Au7Zn5", "space_group": "C2/m", "property": "orbital make-up of the electronic states", "method": {"name": "r²SCAN, with Löwdin's projections of the states", "program": "our DFT code", "known_error": "In our tests on 61 crystals, our DFT code and VASP agreed within 0.05 eV on a centre and 1 point on a share nine times in ten, but another choice of orbitals often changes a share by 10 to 60% of itself, and typically moves a centre by 0.1 eV, or by 0.3 for an early metal's d and 0.7 for a metal's p."}, "notes": ["Our DFT code projects the states on free atoms' orbitals, made orthogonal by Löwdin's method, and our own script averages over energy, so counts and shares are approximate.", "A shell's centre is the mean energy of the middle 80% of its filled states, over all its element's atoms, and its marks are the means around their 10% and 90% points. Its count includes its share of the bonds, so a formally empty shell has one too.", "In our tests against measurement (in arXiv:1505.05245 and arXiv:2007.11150), r²SCAN put the d states of Zn and Cd 1.6 to 3.2 eV too high.", "Energies are from the Fermi level, and states are counted down to −12 eV, or −17 for Zn 3d. A shell may have gaps between its marks, so its centre is a mean and needn't be a level. Weight in a distant band can pull a mark far out, and the centre too.", "Densities of states are of both spins, and are converged to about 5%, except beside narrow peaks and in dips. Those at the Fermi level are averaged over about 0.1 eV, so beside a steep edge they take in its tail.", "These states are calculated without spin–orbit coupling, which would split Au 5d."], "caution": "Some of these results are doubtful; see the notes after them.", "structure": {"cell": {"a": 12.024, "b": 3.863, "c": 9.342, "beta": 116.21}, "sites": [["Au", "2a", 0, 0, 0], ["Au", "4i", 0.1145, 0, 0.7742], ["Au", "4i", 0.1497, 0, 0.4908], ["Au", "4i", 0.4154, 0, 0.7556], ["Zn", "2d", 0, 0.5, 0.5], ["Zn", "4i", 0.248, 0, 0.2717], ["Zn", "4i", 0.3401, 0, 0.0051]], "relaxed_in": "r²SCAN", "starting_structure": "a calculated one from the Alexandria database"}, "values": {"filled_shells": {"Au 5d": {"electrons_per_atom": 9.8, "centre_eV": -4.92, "lower_mark_eV": -6.9, "upper_mark_eV": -3.3}, "Zn 3d": {"electrons_per_atom": 10.0, "centre_eV": -7.81, "lower_mark_eV": -8.2, "upper_mark_eV": -6.8}}, "states_at_the_fermi_level_per_eV_per_atom": 0.25, "mean_states_per_eV_per_atom_in_ranges_from_the_fermi_level": {"−1.5 to 0 eV": 0.27, "−0.3 to 0 eV": 0.26, "0 to 0.3 eV": 0.25, "0 to 1.5 eV": 0.24}, "shares_at_the_fermi_level_percent": {"Au 5d": 15, "Zn 3d": 1, "the rest": 85}, "states_at_the_fermi_level_per_eV_per_atom_of_its_element": {"Au 5d": 0.063, "Zn 3d": 0.005}}, "ground_state": {"method": "r²SCAN", "program": "our DFT code", "energy_above_hull_meV_per_atom": 32, "magnetic_order": "none"}, "notes_on_the_results": {"notes": ["Within 1.5 eV of the Fermi level the density of states, per eV and atom and averaged over about 0.1 eV, is highest (0.28) at −0.75 eV. Within 1.5 eV of the Fermi level it is lowest (0.22) at +1.20 eV.", "The rest of the states lies in shells that aren't named, such as most elements' outer s, or in no orbital, as between the atoms. At the Fermi level it is so large that the named shells are a poor description. Most metals' empty p shells aren't projected on, so their neighbours' counts and shares take in part of that weight.", "The remaining notes are on the crystal's structure and ground state.", "The crystal's relaxation moved far from the starting structure."]}, "run_times": {"this_property": ["Our DFT code, r²SCAN single point with density of states (12 atoms, 10×10×10 k-mesh, 19×19×19 k-mesh for the density of states): 2.4 min on 16 vCPUs (AMD EPYC)."]}}